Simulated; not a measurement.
{"formula": "Ho2Mn12P7", "space_group": "P-6", "property": "magnetic ground state among collinear orders", "method": {"name": "r²SCAN", "program": "our DFT code", "known_error": "On metals of V to Ni other than oxides and halides in our tests, it told rightly whether a magnet has a net moment or is an antiferromagnet in 82 of 96, made strong magnets' net moments 14% too large on average, and gave moments to 13 of 22 that have no magnetic order. Its competing phases and elements may have used any of our builds. Put on one zero, their energies agreed within 0.13 meV per atom in nine of ten, but about one magnetic run in fifty ended in another state."}, "notes": ["The moments are spins alone, and a site's is that within a sphere whose radius is about 0.4 of its atom's shortest bond.", "A label such as Mn1 counts that element's sites, in the structure's order.", "Ho is calculated as trivalent, with its 4f electrons held in the core, so their moment and levels are left out. Its PAW file is pslibrary's, regenerated with an added f projector that was set by agreement with VASP.", "Plain r²SCAN's moments in the antiferromagnetic metals that we tested were about right where the measured ones are large, but 1 to 2 μB too high where those are about 2 μB or less. Plain r²SCAN also gives moments, small or large, to many metals that have no magnetic order.", "r²SCAN's large moments on Mn made several metals' volumes over 5% too large in our tests."], "caution": "Some of these results are doubtful; see the notes after them.", "structure": {"cell": {"a": 9.625, "c": 3.663}, "sites": [["Ho", "1a", 0, 0, 0], ["Ho", "1d", "1/3", "2/3", 0.5], ["Mn", "3j", 0.0987, 0.3821, 0], ["Mn", "3j", 0.3915, 0.2179, 0], ["Mn", "3k", 0.0514, 0.7648, 0.5], ["Mn", "3k", 0.5352, 0.1043, 0.5], ["P", "1e", "2/3", "1/3", 0], ["P", "3j", 0.0838, 0.6209, 0], ["P", "3k", 0.2478, 0.0444, 0.5]], "relaxed_in": "r²SCAN", "starting_structure": "a calculated one from the Materials Project"}, "values": {"magnetic_order_without_4f_moments": "antiferromagnetic", "kind_of_order_is_decided_in_this_method": true, "net_moment_without_4f_moments_μB_per_formula_unit": 0.0, "site_moments_without_4f_moments_μB": {"Mn1": [3.03, -3.03, 2.98, -2.98], "Mn2": [2.82, -2.82, 2.79, -2.79], "Mn3": [2.87, -2.87, 2.8, -2.8], "Mn4": [3.72, -3.72, 3.67, -3.67], "P1": [0.05, -0.05]}, "list_of_orders": [{"order": "the ground state's order (spins opposed in none of the Mn2–Mn3 pairs at 2.65 Å, 1/3 of the Mn1–Mn3 pairs at 2.67 Å, all of the Mn1–Mn2 pairs at 2.68 Å and all of the Mn3–Mn4 pairs at 2.78 Å)", "energy_meV_per_magnetic_atom": -111}, {"order": "spins opposed in none of the Mn2–Mn3 pairs at 2.65 Å, none of the Mn1–Mn3 pairs at 2.67 Å, 2/3 of the Mn1–Mn2 pairs at 2.68 Å and all of the Mn3–Mn4 pairs at 2.78 Å", "energy_meV_per_magnetic_atom": -107}, {"order": "spins opposed in none of the Mn2–Mn3 pairs at 2.65 Å, all of the Mn1–Mn3 pairs at 2.67 Å, all of the Mn1–Mn2 pairs at 2.68 Å and all of the Mn3–Mn4 pairs at 2.78 Å", "energy_meV_per_magnetic_atom": -76}, {"order": "spins opposed in all of the Mn2–Mn3 pairs at 2.65 Å, none of the Mn1–Mn3 pairs at 2.67 Å, all of the Mn1–Mn2 pairs at 2.68 Å and none of the Mn3–Mn4 pairs at 2.78 Å", "energy_meV_per_magnetic_atom": -29}, {"order": "parallel spins", "energy_meV_per_magnetic_atom": 0}]}, "ground_state": {"method": "r²SCAN", "program": "our DFT code", "energy_above_hull_meV_per_atom": 0}, "notes_on_the_results": {"notes": ["By their coarse meshes of k-points, the list's energies can be several meV off.", "Spins are parallel out to 2.65 Å, and opposed in 1/3 of the Mn1–Mn3 pairs at 2.67 Å and in all of the Mn1–Mn2 pairs at 2.68 Å.", "This is the lowest state found from 98 collinear starts. The list's distances and energies, per Mn, are from rougher runs with fewer k-points, on one structure close to the final one. With the two compared states relaxed and with the full k-points, this state lies 76 meV per Mn below parallel spins. The list leaves out further states, from −59 up.", "By our own fit to the orders' energies, the couplings compete. So a non-collinear order, which this search leaves out, is likely to be lower.", "In its magnetic order, a distortion strains the crystal by up to 0.3% and shifts atoms by up to 0.04 Å, which is averaged out in the structure that is given."]}}